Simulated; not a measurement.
{"material": "amorphous Si₇₈P₂₂ oxide", "family": "silicate glasses and oxynitrides", "design": {"base": "Si", "second": "P", "second_percent": 22, "third": null, "third_percent": 0, "fourth": null, "fourth_percent": 0, "nitrogen": 0}, "nominal_atomic_percent": {"O": 67.85, "P": 7.07, "Si": 25.08}, "method": "One cell of this glass, which learned potentials quenched from the melt and DFT then relaxed. One cell's values scatter about the glass's. Springs kept the hot anions from pairing. So fast a quench leaves more disorder than a real glass has, and the composition may really crystallise or unmix. VASP then calculated the cells in r²SCAN+rVV10 at one k-point, without spin. A cell counts as relaxed if no force is over 0.15 eV/Å. A learned potential proposes how the ions follow a strain or a field, and directions in which it slides are pinned. That can leave one cell's modulus a fifth too high. The moduli are Voigt's averages, an upper bound. Neighbours are counted within 1.32 times the cation's usual distance to its three nearest anions, and their means are over the cations. The mean bond length averages each kind of bond's median. The formation energy is from the elements' crystals and molecules, whose runs had their own cutoff and k-meshes, with no correction. The electrons' responses are plain r²SCAN's. The spectrum is of independent electrons on a finer mesh, with the empty bands raised by HSE06's shift. Tauc's line is fitted where α is 30,000 to 200,000 per cm, and no gap is given where it ends well below the cells' lowest transitions. The index is at 633 nm, from ε∞ in a finite field, with that spectrum's dispersion.", "check_against_measurements": {"summary": "Against measurements on dense films and bulk glasses of oxides and oxynitrides, this method's mean error, and its root-mean-square error in a change, were: density 1% low and 5% (45 cases); Young's modulus 18% low and 21% (29 cases); index 1% high and 3% (34 cases); dielectric constant κ 3% low and 37% (76 cases); Tauc gap 13% low and 23% (31 cases, and 1 with no value). Over amorphous materials of all sorts, they were 1% high and 2% for 50 bond lengths, and 1% high and 13% for 53 coordination numbers. No formation energy or thermal conductivity was compared.", "properties": {"density": {"bar": "met", "least_change_taken_as_resolved": "12%"}, "Young's modulus": {"bar": "missed, with an error in a change of 21% (23% among films), against a bar of 11% and 64% for predicting no change", "least_change_taken_as_resolved": "26%"}, "refractive index": {"bar": "missed, with an error in a change of 4.1% among films, against a bar of 3.5% and 19% for predicting no change", "least_change_taken_as_resolved": "7%"}, "dielectric constant κ": {"bar": "missed, with an error in a change of 37% (45% among films), against a bar of 15% and 90% for predicting no change", "least_change_taken_as_resolved": "45%"}, "Tauc gap": {"bar": "missed, with an error in a change of 23%, against a bar of 9% and 39% for predicting no change", "least_change_taken_as_resolved": "26%"}, "mean bond length": {"bar": "missed, with an error in a change of 2.7% among films, against a bar of 2% and 22% for predicting no change", "least_change_taken_as_resolved": "4%"}, "mean coordination number": {"bar": "missed, with an error in a change of 13% (15% among films), against a bar of 10% and 69% for predicting no change", "least_change_taken_as_resolved": "17%"}}}, "atoms_in_the_cell": {"O": 65, "P": 6, "Si": 25}, "density_g_per_cm3": 2.34, "youngs_modulus_gpa": 58.798, "mean_coordination": 4.0, "mean_bond_length_angstrom": 1.608, "formation_energy_ev_per_atom": -2.802, "static_dielectric_constant": 3.976, "refractive_index": 1.486, "tauc_gap_ev": 7.894, "bulk_modulus_gpa": 30.711, "shear_modulus_gpa": 24.895, "electronic_dielectric_constant": 2.185, "hse06_gap_between_levels_at_gamma_ev": 5.747, "failures": [], "structure_from_the_learned_potential": {"cubic_cell_side_angstrom": 11.111, "positions_angstrom": {"O": [[0.518, 0.622, 9.583], [1.0, 1.259, 0.942], [1.905, 2.061, 5.62], [3.473, 11.074, 5.414], [2.628, 8.717, 5.903], [10.438, 8.096, 1.212], [0.605, 8.413, 4.451], [5.341, 2.474, 9.003], [2.25, 9.893, 10.255], [5.473, 3.155, 6.488], [8.96, 5.642, 3.912], [8.045, 3.399, 10.376], [6.696, 4.566, 8.342], [1.032, 4.505, 6.897], [3.898, 4.423, 11.077], [10.638, 6.083, 5.551], [1.76, 7.094, 1.065], [3.26, 10.934, 1.258], [3.167, 5.143, 2.443], [10.824, 5.588, 0.136], [5.507, 8.391, 5.299], [0.22, 7.682, 9.97], [8.403, 5.919, 9.621], [0.743, 6.969, 7.536], [8.48, 8.233, 10.824], [5.996, 0.08, 8.07], [9.502, 1.309, 0.096], [9.218, 3.809, 8.108], [7.19, 2.262, 1.373], [0.176, 6.206, 2.998], [3.755, 6.759, 9.924], [4.382, 0.418, 10.13], [6.88, 6.984, 3.65], [7.719, 7.421, 6.038], [7.252, 4.779, 2.343], [9.019, 2.864, 2.963], [8.425, 6.784, 1.698], [1.48, 3.971, 0.989], [7.111, 8.072, 8.568], [8.94, 3.054, 5.624], [0.417, 9.518, 8.279], [11.09, 3.068, 10.261], [8.204, 1.401, 7.538], [6.504, 0.886, 5.606], [3.397, 2.449, 1.618], [9.519, 8.02, 7.842], [10.761, 1.837, 7.071], [6.621, 2.931, 3.99], [4.303, 7.186, 1.433], [1.77, 4.998, 9.687], [1.968, 6.409, 5.468], [10.902, 4.055, 4.175], [4.331, 2.138, 4.412], [2.561, 10.743, 7.857], [8.362, 9.36, 2.024], [7.934, 9.968, 6.817], [4.068, 4.618, 8.37], [4.67, 9.09, 10.88], [7.026, 0.911, 10.315], [2.187, 0.956, 3.312], [2.864, 7.599, 3.56], [0.885, 10.81, 5.915], [10.683, 1.456, 4.492], [6.218, 6.938, 10.774], [5.814, 5.791, 5.643]], "P": [[0.857, 5.87, 6.459], [10.554, 5.557, 4.066], [7.822, 6.078, 2.928], [6.278, 7.149, 5.347], [1.917, 7.879, 4.777], [8.9, 8.289, 1.216]], "Si": [[11.081, 1.536, 10.812], [0.303, 7.087, 0.356], [1.432, 10.52, 9.019], [0.503, 1.261, 5.818], [3.66, 10.337, 10.921], [2.428, 1.129, 1.738], [2.938, 6.738, 2.161], [9.294, 2.528, 7.128], [9.851, 2.802, 4.317], [2.993, 1.316, 4.665], [7.524, 7.253, 9.895], [4.714, 7.487, 11.016], [7.992, 1.943, 11.087], [5.368, 3.725, 7.986], [7.463, 3.146, 2.671], [8.051, 8.42, 7.275], [3.057, 3.989, 1.294], [8.094, 4.405, 9.118], [7.157, 0.272, 6.963], [5.747, 2.269, 5.175], [3.386, 5.187, 9.716], [0.707, 4.403, 10.765], [10.999, 8.027, 8.442], [5.692, 0.96, 9.387], [2.386, 10.294, 6.3]]}}, "structure_relaxed_by_dft": {"cubic_cell_side_angstrom": 11.101, "positions_angstrom": {"O": [[0.512, 0.602, 9.572], [1.008, 1.259, 0.929], [1.886, 2.055, 5.622], [3.466, 11.071, 5.402], [2.63, 8.708, 5.902], [10.43, 8.097, 1.213], [0.588, 8.386, 4.497], [5.322, 2.494, 9.009], [2.261, 9.87, 10.25], [5.466, 3.148, 6.493], [8.979, 5.633, 3.875], [8.049, 3.399, 10.361], [6.683, 4.578, 8.35], [1.056, 4.483, 6.9], [3.893, 4.432, 11.067], [10.642, 6.038, 5.539], [1.764, 7.082, 1.063], [3.26, 10.914, 1.273], [3.175, 5.137, 2.451], [10.796, 5.574, 0.161], [5.455, 8.27, 5.34], [0.21, 7.656, 9.963], [8.409, 5.926, 9.613], [0.714, 6.932, 7.53], [8.476, 8.244, 10.812], [5.956, 0.101, 8.052], [9.49, 1.302, 0.091], [9.207, 3.819, 8.089], [7.171, 2.265, 1.361], [0.21, 6.196, 3.0], [3.749, 6.771, 9.924], [4.363, 0.435, 10.132], [6.906, 6.992, 3.653], [7.726, 7.421, 6.026], [7.249, 4.79, 2.335], [9.008, 2.878, 2.942], [8.418, 6.801, 1.69], [1.481, 3.972, 0.991], [7.097, 8.067, 8.559], [8.934, 3.059, 5.603], [0.456, 9.482, 8.263], [11.087, 3.059, 10.244], [8.162, 1.425, 7.528], [6.484, 0.896, 5.584], [3.4, 2.443, 1.607], [9.505, 8.039, 7.838], [10.727, 1.817, 7.064], [6.606, 2.939, 3.974], [4.304, 7.193, 1.445], [1.758, 5.012, 9.689], [1.975, 6.4, 5.485], [10.905, 4.034, 4.149], [4.308, 2.161, 4.411], [2.573, 10.746, 7.853], [8.37, 9.378, 2.013], [7.898, 9.972, 6.81], [4.056, 4.637, 8.358], [4.688, 9.093, 10.875], [7.014, 0.914, 10.292], [2.171, 0.967, 3.31], [2.838, 7.596, 3.565], [0.884, 10.789, 5.918], [10.663, 1.436, 4.48], [6.22, 6.93, 10.774], [5.929, 5.693, 5.602]], "P": [[0.861, 5.842, 6.458], [10.565, 5.535, 4.048], [7.832, 6.083, 2.914], [6.306, 7.084, 5.336], [1.91, 7.865, 4.793], [8.897, 8.302, 1.211]], "Si": [[11.07, 1.526, 10.796], [0.3, 7.074, 0.366], [1.444, 10.502, 9.014], [0.487, 1.247, 5.815], [3.665, 10.329, 10.923], [2.427, 1.125, 1.735], [2.936, 6.732, 2.169], [9.271, 2.535, 7.113], [9.842, 2.788, 4.296], [2.979, 1.326, 4.66], [7.521, 7.255, 9.889], [4.718, 7.489, 11.016], [7.98, 1.942, 11.069], [5.356, 3.739, 7.982], [7.447, 3.151, 2.658], [8.036, 8.425, 7.265], [3.058, 3.987, 1.296], [8.091, 4.413, 9.109], [7.124, 0.289, 6.951], [5.731, 2.285, 5.163], [3.375, 5.2, 9.71], [0.698, 4.398, 10.761], [10.986, 8.009, 8.436], [5.669, 0.977, 9.379], [2.391, 10.285, 6.3]]}}, "run_times": ["melt and quench on the learned potential PET-MAD-S 1.6, 6 runs (96 to 103 atoms): 3,250 to 7,016 s each on 4 vCPUs (AMD EPYC, Intel Xeon).", "r²SCAN+rVV10 relaxation in VASP, 6 runs (96 to 103 atoms): 324 to 518 s each on 16 vCPUs (AMD EPYC, Intel Xeon).", "r²SCAN response to a field in VASP, 4 runs (96 to 103 atoms): 623 to 1,949 s each on 16 vCPUs (AMD EPYC, Intel Xeon).", "r²SCAN response to a field in VASP (again, by damped steps, as the Born charges had missed their sum rule), 3 runs (99 to 103 atoms): 948 to 2,749 s each on 16 vCPUs (AMD EPYC, Intel Xeon).", "r²SCAN+rVV10 force constants in VASP, 4 runs (96 to 103 atoms): 485 to 705 s each on 16 vCPUs (AMD EPYC, Intel Xeon).", "r²SCAN+rVV10 elastic constants in VASP, 6 runs (96 to 103 atoms): 597 to 1,178 s each on 16 vCPUs (AMD EPYC).", "HSE06 levels in VASP, 4 runs (96 to 103 atoms): 113 to 207 s each on 16 vCPUs (AMD EPYC, Intel Xeon).", "r²SCAN optical spectrum in VASP, 4 runs (96 to 103 atoms): 426 to 812 s each on 16 vCPUs (AMD EPYC, Intel Xeon)."]}